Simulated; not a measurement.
{"formula": "CuSb2Xe4F20", "space_group": "I-4", "property": "phonon spectrum", "method": {"name": "harmonic phonons by finite displacements in r²SCAN+rVV10", "program": "The DFT code for the forces and phonopy 4.13 for the interpolation, with our own scripts for the force constants and sums", "known_error": "In our tests of r²SCAN on magnetic insulators, mostly with a U, the highest optical frequency at Γ, without any longitudinal shift, was typically 1% from the measured one and at worst 35% (17 crystals), and the entropy, which lacks the spins' part, up to 22% too low (4)."}, "notes": ["The force constants are from frozen waves at 4 distinct wavevectors, on a superlattice that is at least 16 Å across.", "The LO–TO splitting is from Born charges and ε∞ found by perturbation theory with PBEsol+U, on the crystal as relaxed in PBEsol+U, with a U of 7 eV on Cu, so the longitudinal modes and the highest frequency are less sure than the rest.", "The optical frequencies at Γ are without the shift of the longitudinal modes.", "The sums over the modes are given whether or not the crystal survives to each temperature, and leave out anharmonicity, thermal expansion and the spins' part.", "An instability between the calculated wavevectors could be missed, as could a weak one to a uniform strain.", "The Debye temperature is that of a Debye spectrum with the same mean frequency, and can lie far from the usual one, which rests on the sound waves.", "The dispersion's lines are in the reciprocal axes of the conventional cell, and run from Γ up to the wave that doubles the primitive cell. A point with * is interpolated, which is least sure for the lowest branches, and can make a real mode imaginary. At ζ = 0 the longitudinal modes have their shift for that direction.", "Wavevectors q are in the reciprocal axes of the conventional cell. After ≡ comes the shortest equivalent one.", "The values leave out spin–orbit coupling.", "The remaining notes are on the crystal's structure and ground state.", "Without a U, the gap in r²SCAN+rVV10 of a compound with moments on an open d shell can be several times too narrow.", "r²SCAN+rVV10 can choose the wrong magnetic order, or give one to a crystal that really has none."], "caution": "The crystal's structure or ground state is in some doubt; see the notes after the results.", "structure": {"cell": {"a": 10.731, "c": 8.249}, "sites": [["Cu", "2a", 0, 0, 0], ["Sb", "2b", 0, 0, 0.5], ["Sb", "2c", 0, 0.5, 0.25], ["Xe", "8g", 0.1553, 0.2727, 0.8675], ["F", "4e", 0, 0, 0.2676], ["F", "4f", 0, 0.5, 0.0196], ["F", "8g", 0.0265, 0.1757, 0.0161], ["F", "8g", 0.0512, 0.1683, 0.503], ["F", "8g", 0.1176, 0.6312, 0.2558], ["F", "8g", 0.1361, 0.768, 0.7755]], "relaxed_in": "r²SCAN+rVV10", "starting_structure": "a measured one from the Crystallography Open Database"}, "values": {"has_imaginary_modes": false, "highest_frequency_cm-1": 671, "optical_frequencies_at_gamma_cm-1": [28, 28, 36, 40, 43, 43, 47, 48, 55, 55, 57, 60, 60, 69, 75, 78, 79, 79, 90, 94, 94, 99, 99, 100, 133, 142, 142, 154, 159, 163, 172, 172, 174, 176, 179, 179, 194, 194, 214, 224, 224, 232, 259, 259, 263, 265, 265, 270, 271, 271, 273, 283, 284, 284, 304, 326, 380, 380, 405, 459, 459, 460, 550, 556, 558, 566, 566, 567, 567, 575, 601, 625, 630, 632, 648, 648, 656, 656], "highest_longitudinal_frequency_at_gamma_cm-1": 671, "frequencies_at_zone_boundary_cm-1": {"q = (1/2, 1/2, 0)": [17, 21, 24, 34, 37, 37, 37, 40, 44, 46, 50, 53, 53, 58, 58, 69, 72, 73, 77, 79, 80, 82, 89, 95, 97, 101, 109, 136, 137, 145, 151, 156, 165, 172, 174, 174, 177, 178, 179, 190, 196, 207, 226, 227, 235, 259, 261, 263, 264, 266, 269, 273, 276, 278, 280, 286, 288, 306, 328, 376, 384, 412, 458, 469, 469, 553, 555, 558, 559, 569, 570, 573, 583, 602, 625, 630, 632, 650, 654, 662, 663], "q = (1/2, 0, 1/2)": [22, 24, 28, 30, 35, 39, 41, 42, 46, 47, 50, 53, 56, 57, 63, 68, 69, 73, 76, 82, 83, 88, 89, 91, 101, 101, 110, 131, 140, 143, 156, 159, 165, 172, 174, 174, 175, 177, 178, 194, 195, 207, 226, 227, 236, 259, 260, 263, 264, 265, 270, 271, 273, 277, 280, 285, 289, 304, 329, 380, 381, 411, 461, 464, 471, 549, 555, 556, 561, 564, 568, 570, 574, 622, 625, 632, 635, 648, 652, 659, 663], "q = (0, 0, 1) ≡ (1, 0, 0)": [26, 26, 35, 37, 37, 39, 44, 44, 44, 47, 50, 50, 52, 57, 67, 67, 69, 75, 78, 78, 80, 82, 82, 90, 99, 99, 123, 133, 139, 139, 152, 158, 165, 173, 173, 176, 176, 176, 176, 192, 192, 204, 227, 227, 234, 259, 259, 264, 264, 264, 271, 271, 273, 275, 285, 289, 289, 306, 331, 380, 380, 406, 463, 463, 474, 554, 555, 558, 558, 562, 570, 571, 592, 602, 625, 632, 633, 646, 646, 668, 668]}, "dispersion_cm-1": {"(ζ, 0, 0)": {"ζ = 0": [0, 0, 0, 28, 29, 36, 40, 43, 46, 47, 48, 55, 55, 57, 60, 61, 69, 75, 78, 79, 80, 90, 94, 95, 99, 100, 100, 133, 142, 142, 154, 159, 163, 172, 172, 174, 176, 179, 179, 194, 197, 214, 224, 226, 232, 259, 260, 263, 265, 266, 270, 271, 273, 278, 283, 284, 289, 304, 326, 380, 383, 405, 459, 460, 488, 550, 556, 558, 566, 567, 567, 573, 575, 601, 625, 630, 632, 648, 654, 656, 671], "ζ = 1/2*": [18, 26, 28, 30, 31, 39, 40, 42, 45, 45, 50, 55, 56, 58, 61, 62, 70, 72, 76, 79, 80, 86, 88, 93, 100, 101, 110, 133, 140, 143, 153, 157, 165, 172, 174, 174, 176, 178, 179, 192, 195, 208, 227, 227, 233, 259, 260, 263, 264, 265, 270, 271, 274, 276, 285, 286, 289, 306, 328, 379, 382, 409, 459, 463, 478, 552, 556, 558, 560, 564, 569, 573, 586, 602, 625, 631, 633, 647, 651, 661, 669], "ζ = 1": [26, 26, 35, 37, 37, 39, 44, 44, 44, 47, 50, 50, 52, 57, 67, 67, 69, 75, 78, 78, 80, 82, 82, 90, 99, 99, 123, 133, 139, 139, 152, 158, 165, 173, 173, 176, 176, 176, 176, 192, 192, 204, 227, 227, 234, 259, 259, 264, 264, 264, 271, 271, 273, 275, 285, 289, 289, 306, 331, 380, 380, 406, 463, 463, 474, 554, 555, 558, 558, 562, 570, 571, 592, 602, 625, 632, 633, 646, 646, 668, 668]}, "(ζ, ζ, 0)": {"ζ = 0": [0, 0, 0, 28, 29, 36, 40, 43, 46, 47, 48, 55, 55, 57, 60, 61, 69, 75, 78, 79, 80, 90, 94, 95, 99, 100, 100, 133, 142, 142, 154, 159, 163, 172, 172, 174, 176, 179, 179, 194, 197, 214, 224, 226, 232, 259, 260, 263, 265, 266, 270, 271, 273, 278, 283, 284, 289, 304, 326, 380, 383, 405, 459, 460, 488, 550, 556, 558, 566, 567, 567, 573, 575, 601, 625, 630, 632, 648, 654, 656, 671], "ζ = 1/4*": [10, 15, 26, 27, 30, 38, 40, 42, 43, 48, 50, 53, 55, 57, 60, 63, 70, 73, 76, 79, 82, 89, 91, 94, 98, 101, 105, 134, 140, 143, 153, 157, 164, 172, 173, 174, 176, 179, 179, 193, 196, 210, 225, 227, 234, 259, 261, 263, 265, 265, 269, 272, 274, 277, 282, 285, 289, 305, 327, 378, 384, 408, 457, 463, 482, 551, 557, 557, 561, 568, 569, 574, 580, 602, 625, 630, 632, 649, 654, 657, 669], "ζ = 1/2": [17, 21, 24, 34, 37, 37, 37, 40, 44, 46, 50, 53, 53, 58, 58, 69, 72, 73, 77, 79, 80, 82, 89, 95, 97, 101, 109, 136, 137, 145, 151, 156, 165, 172, 174, 174, 177, 178, 179, 190, 196, 207, 226, 227, 235, 259, 261, 263, 264, 266, 269, 273, 276, 278, 280, 286, 288, 306, 328, 376, 384, 412, 458, 469, 469, 553, 555, 558, 559, 569, 570, 573, 583, 602, 625, 630, 632, 650, 654, 662, 663]}, "(0, 0, ζ)": {"ζ = 0": [0, 0, 0, 28, 28, 37, 40, 43, 43, 47, 48, 55, 55, 57, 60, 60, 69, 76, 78, 79, 79, 91, 94, 94, 99, 99, 100, 138, 142, 142, 158, 163, 163, 172, 172, 174, 176, 179, 179, 194, 194, 214, 224, 224, 242, 259, 259, 263, 265, 265, 271, 271, 273, 277, 283, 284, 284, 308, 326, 380, 380, 426, 459, 459, 460, 550, 556, 563, 566, 566, 567, 567, 576, 616, 625, 632, 648, 648, 651, 656, 656], "ζ = 1/2*": [21, 21, 32, 32, 33, 39, 39, 39, 43, 49, 52, 52, 55, 60, 60, 64, 73, 79, 80, 81, 81, 89, 89, 92, 99, 99, 111, 134, 141, 141, 157, 159, 166, 172, 172, 175, 176, 177, 177, 192, 192, 209, 226, 226, 237, 259, 259, 263, 264, 264, 272, 272, 273, 276, 281, 286, 286, 305, 329, 380, 380, 412, 461, 461, 472, 548, 553, 560, 563, 563, 567, 568, 574, 623, 625, 632, 643, 647, 647, 660, 660], "ζ = 1": [26, 26, 35, 37, 37, 39, 44, 44, 44, 47, 50, 50, 52, 57, 67, 67, 69, 75, 78, 78, 80, 82, 82, 90, 99, 99, 123, 133, 139, 139, 152, 158, 165, 173, 173, 176, 176, 176, 176, 192, 192, 204, 227, 227, 234, 259, 259, 264, 264, 264, 271, 271, 273, 275, 285, 289, 289, 306, 331, 380, 380, 406, 463, 463, 474, 554, 555, 558, 558, 562, 570, 571, 592, 602, 625, 632, 633, 646, 646, 668, 668]}}, "density_of_states": {"bin_width_cm-1": 40, "percent_of_modes": [8, 17, 9, 6, 11, 5, 11, 5, 1, 2, 1, 4, 0, 4, 6, 5, 5]}, "mean_frequency_cm-1": 259, "mean_frequency_by_element_cm-1": {"Cu": 212, "Sb": 241, "Xe": 110, "F": 293}, "debye_temperature_of_the_mean_frequency_K": 497, "widest_gap_cm-1": 60, "branch_groups": [{"branches": 27, "range_cm-1": [0, 123], "kinetic_energy_percent": {"F": 52, "Xe": 34, "Sb": 11}}, {"branches": 3, "range_cm-1": [131, 145], "kinetic_energy_percent": {"F": 75, "Xe": 19}}, {"branches": 9, "range_cm-1": [151, 179], "kinetic_energy_percent": {"F": 86}}, {"branches": 2, "range_cm-1": [190, 197], "kinetic_energy_percent": {"F": 63, "Xe": 20, "Cu": 17}}, {"branches": 1, "range_cm-1": [204, 214], "kinetic_energy_percent": {"F": 87, "Xe": 13}}, {"branches": 3, "range_cm-1": [222, 242], "kinetic_energy_percent": {"F": 85}}, {"branches": 12, "range_cm-1": [258, 289], "kinetic_energy_percent": {"F": 87, "Sb": 13}}, {"branches": 1, "range_cm-1": [303, 308], "kinetic_energy_percent": {"F": 91}}, {"branches": 1, "range_cm-1": [326, 331], "kinetic_energy_percent": {"F": 92}}, {"branches": 2, "range_cm-1": [376, 384], "kinetic_energy_percent": {"F": 73, "Cu": 20}}, {"branches": 1, "range_cm-1": [405, 426], "kinetic_energy_percent": {"F": 90}}, {"branches": 3, "range_cm-1": [457, 488], "kinetic_energy_percent": {"F": 85, "Cu": 11}}, {"branches": 8, "range_cm-1": [548, 592], "kinetic_energy_percent": {"F": 94}}, {"branches": 8, "range_cm-1": [601, 671], "kinetic_energy_percent": {"F": 83, "Sb": 16}}], "zero_point_energy_meV_per_atom": 48.2, "vibrational_free_energy_meV_per_atom": {"50 K": 47, "100 K": 42, "200 K": 23, "298 K": -5, "600 K": -129, "1000 K": -352}, "vibrational_entropy_J_per_K_mol_atoms": {"50 K": 5.8, "100 K": 12.6, "200 K": 23.3, "298 K": 31.2, "600 K": 47.0, "1000 K": 59.3}, "isochoric_heat_capacity_J_per_K_mol_atoms": {"50 K": 7.4, "100 K": 12.6, "200 K": 18.3, "298 K": 21.0, "600 K": 23.8, "1000 K": 24.5}, "isochoric_specific_heat_at_298_K_J_per_g_K": 0.468, "mean_on_site_force_constant_N_per_m": {"Cu": 237, "Sb": 815, "Xe": 203, "F": 141}, "rms_displacement_along_one_axis_at_298_K_Å": {"Cu": 0.132, "Sb": 0.163, "Xe": 0.15, "F": 0.22}, "rms_displacement_along_one_axis_at_0_K_Å": {"Cu": 0.047, "Sb": 0.045, "Xe": 0.046, "F": 0.08}, "rms_displacement_by_axis_at_298_K_Å": {"Cu": {"c": 0.111, "perpendicular to c": 0.142}, "Sb": {"c": 0.132, "perpendicular to c": 0.176}, "Xe": {"c": 0.154, "perpendicular to c": 0.148}, "F": {"c": 0.204, "perpendicular to c": 0.228}}}, "ground_state": {"method": "r²SCAN+rVV10", "program": "dft", "energy_above_hull_meV_per_atom": 0, "magnetic_order": "ferromagnetic", "kind_of_order_is_decided_in_this_method": false}, "notes_on_the_results": {"notes": ["The zone's boundary is listed only where a wave doubles the cell. The softest mode there has 35% of its kinetic energy on Xe, 35% on F and 22% on Sb, and moves the atoms mostly perpendicular to c.", "The forces are those of its calculated ferromagnetic order at 0 K.", "The remaining notes are on the crystal's structure and ground state.", "Its volume ends 7% smaller than in the measured structure from which it began. The calculation leaves out thermal and zero-point expansion.", "The magnetic order is undecided, since the lowest states are too close to rank with confidence. The spins lie 8.2 Å or more apart and hardly couple, so they would be paramagnetic at all but the lowest temperatures."]}, "run_times": {"this_property": ["r²SCAN+rVV10 single point, 189 runs (spin-polarised): from 25 s (27 atoms, 4×4×4 k-mesh) to 2.5 min (54 atoms, 32 k-points) on 16 vCPUs, summing to 4.2 h.", "PBEsol+U single point, 2 runs (27 atoms, 3×3×3 k-mesh, spin-polarised): 22 to 25 s each on 4 vCPUs (AMD EPYC).", "PBEsol+U search for the lowest filling of the orbitals (27 atoms, 2×2×2 k-mesh, spin-polarised, light settings): 59 s on 4 vCPUs (AMD EPYC).", "PBEsol+U relaxation, 2 runs (27 atoms, spin-polarised): 31 s (96 k-points, 2 steps) and 40 s (3×3×3 k-mesh, 11 steps) on 16 vCPUs (AMD EPYC).", "PBEsol+U single point with band energies, 2 runs (27 atoms, 96 k-points, spin-polarised): 41 s (bands at 34 k-points) and 44 s (bands at 28 k-points) on 16 vCPUs (AMD EPYC).", "PBEsol+U DFPT permittivity and Born charges with their ground state (27 atoms, 32 k-points, further k-points of its own for the field's response, spin-polarised): 57 s on 16 vCPUs (AMD EPYC).", "phonopy, phonon spectrum and thermal properties from given force constants (27 atoms): 9 s on 4 vCPUs (AMD EPYC).", "phonopy, phonon density of states from given force constants (27 atoms): 5 s on 4 vCPUs (AMD EPYC).", "phonopy, phonon dispersion from given force constants (27 atoms): 3 s on 4 vCPUs (AMD EPYC).", "Together these used 69 vCPU-hours."]}}